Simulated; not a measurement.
{"material": "amorphous Al₅₂Ca₃₉Ge₉ oxide", "family": "silicate glasses and oxynitrides", "design": {"base": "Al", "second": "Ge", "second_percent": 9, "third": "Ca", "third_percent": 39, "fourth": null, "fourth_percent": 0, "nitrogen": 0}, "nominal_atomic_percent": {"Al": 22.13, "Ca": 16.6, "Ge": 3.83, "O": 57.45}, "method": "One cell of this glass, which learned potentials quenched from the melt and DFT then relaxed. One cell's values scatter about the glass's. Springs kept the hot anions from pairing. So fast a quench leaves more disorder than a real glass has, and the composition may really crystallise or unmix. VASP then calculated the cells in r²SCAN+rVV10 at one k-point, without spin. A cell counts as relaxed if no force is over 0.15 eV/Å. A learned potential proposes how the ions follow a strain or a field, and directions in which it slides are pinned. That can leave one cell's modulus a fifth too high. The moduli are Voigt's averages, an upper bound. Neighbours are counted within 1.32 times the cation's usual distance to its three nearest anions, and their means are over the cations. The mean bond length averages each kind of bond's median. The formation energy is from the elements' crystals and molecules, whose runs had their own cutoff and k-meshes, with no correction. The electrons' responses are plain r²SCAN's. The spectrum is of independent electrons on a finer mesh, with the empty bands raised by HSE06's shift. Tauc's line is fitted where α is 30,000 to 200,000 per cm, and no gap is given where it ends well below the cells' lowest transitions. The index is at 633 nm, from ε∞ in a finite field, with that spectrum's dispersion.", "check_against_measurements": {"summary": "Against measurements on dense films and bulk glasses of oxides and oxynitrides, this method's mean error, and its root-mean-square error in a change, were: density 1% low and 5% (45 cases); Young's modulus 18% low and 21% (29 cases); index 1% high and 3% (34 cases); dielectric constant κ 3% low and 37% (76 cases); Tauc gap 13% low and 23% (31 cases, and 1 with no value). Over amorphous materials of all sorts, they were 1% high and 2% for 50 bond lengths, and 1% high and 13% for 53 coordination numbers. No formation energy or thermal conductivity was compared.", "properties": {"density": {"bar": "met", "least_change_taken_as_resolved": "12%"}, "Young's modulus": {"bar": "missed, with an error in a change of 21% (23% among films), against a bar of 11% and 64% for predicting no change", "least_change_taken_as_resolved": "26%"}, "refractive index": {"bar": "missed, with an error in a change of 4.1% among films, against a bar of 3.5% and 19% for predicting no change", "least_change_taken_as_resolved": "7%"}, "dielectric constant κ": {"bar": "missed, with an error in a change of 37% (45% among films), against a bar of 15% and 90% for predicting no change", "least_change_taken_as_resolved": "57%"}, "Tauc gap": {"bar": "missed, with an error in a change of 23%, against a bar of 9% and 39% for predicting no change", "least_change_taken_as_resolved": "26%"}, "mean bond length": {"bar": "missed, with an error in a change of 2.7% among films, against a bar of 2% and 22% for predicting no change", "least_change_taken_as_resolved": "4%"}, "mean coordination number": {"bar": "missed, with an error in a change of 13% (15% among films), against a bar of 10% and 69% for predicting no change", "least_change_taken_as_resolved": "17%"}}}, "atoms_in_the_cell": {"Al": 22, "Ca": 16, "Ge": 4, "O": 57}, "density_g_per_cm3": 3.143, "youngs_modulus_gpa": 85.078, "mean_coordination": 4.81, "mean_bond_length_angstrom": 2.048, "formation_energy_ev_per_atom": -3.112, "static_dielectric_constant": 9.582, "refractive_index": 1.703, "tauc_gap_ev": 5.261, "bulk_modulus_gpa": 79.231, "shear_modulus_gpa": 32.201, "electronic_dielectric_constant": 2.846, "hse06_gap_between_levels_at_gamma_ev": 4.66, "failures": [], "structure_from_the_learned_potential": {"cubic_cell_side_angstrom": 10.9, "positions_angstrom": {"Al": [[3.327, 6.648, 6.887], [7.547, 3.949, 9.136], [9.958, 10.547, 6.294], [10.898, 1.593, 1.955], [3.714, 5.793, 0.404], [1.62, 9.481, 7.203], [4.971, 4.762, 9.015], [9.219, 7.711, 0.37], [2.491, 4.792, 4.581], [10.543, 3.596, 4.65], [9.466, 2.224, 10.147], [4.296, 9.128, 1.85], [7.152, 3.403, 4.779], [9.762, 6.515, 2.976], [5.801, 0.106, 10.672], [5.934, 8.243, 6.716], [9.489, 2.081, 6.939], [8.855, 1.06, 4.036], [1.902, 6.882, 2.235], [10.041, 5.086, 7.636], [7.345, 6.826, 8.576], [1.305, 0.783, 9.546]], "Ca": [[6.504, 0.74, 7.169], [8.722, 4.0, 1.796], [0.911, 9.633, 1.448], [1.668, 1.063, 4.774], [4.064, 2.01, 9.175], [1.605, 3.748, 0.055], [5.187, 3.373, 1.585], [1.416, 7.007, 9.674], [5.055, 6.237, 3.779], [6.127, 7.332, 0.229], [1.812, 3.841, 7.449], [0.735, 7.6, 5.283], [9.357, 9.774, 9.092], [7.367, 9.203, 3.944], [4.015, 9.115, 9.232], [4.129, 9.851, 4.682]], "Ge": [[8.407, 6.361, 5.61], [3.096, 1.054, 1.502], [8.317, 10.588, 1.412], [4.327, 2.6, 5.535]], "O": [[8.706, 0.326, 7.342], [1.952, 5.841, 0.815], [2.929, 2.78, 1.683], [3.816, 10.676, 2.477], [10.096, 2.207, 3.421], [5.962, 3.307, 8.645], [2.205, 0.263, 0.126], [6.117, 9.752, 5.869], [4.128, 4.14, 4.662], [7.636, 0.409, 2.873], [7.607, 0.198, 10.804], [4.598, 7.417, 5.91], [6.969, 3.441, 3.064], [4.8, 1.349, 0.519], [2.752, 6.082, 3.476], [2.051, 5.816, 5.966], [3.948, 4.271, 10.391], [10.722, 8.402, 10.719], [5.233, 9.437, 0.382], [5.338, 8.451, 3.095], [1.424, 0.793, 2.518], [6.42, 5.619, 9.586], [8.94, 2.767, 8.492], [6.045, 2.506, 5.782], [5.356, 0.138, 8.989], [7.302, 5.078, 5.305], [0.444, 5.193, 8.768], [10.0, 6.317, 6.316], [5.913, 8.036, 8.44], [3.841, 5.326, 7.854], [8.071, 3.267, 10.71], [8.633, 7.296, 4.127], [1.384, 3.453, 4.655], [2.077, 10.529, 8.478], [9.981, 0.142, 1.559], [9.131, 6.269, 1.363], [8.487, 2.266, 5.322], [1.98, 9.661, 5.497], [10.288, 3.714, 6.467], [10.738, 9.223, 7.133], [3.475, 2.46, 7.023], [8.404, 5.322, 8.243], [0.354, 7.443, 2.922], [3.87, 1.193, 4.659], [8.213, 7.747, 9.832], [10.891, 1.15, 6.304], [2.397, 7.946, 7.707], [10.434, 0.763, 9.721], [10.523, 2.745, 0.685], [5.028, 5.741, 1.559], [3.839, 7.145, 10.254], [2.731, 8.331, 1.755], [1.792, 2.409, 9.237], [8.294, 8.833, 1.519], [7.531, 7.399, 6.739], [9.944, 4.918, 3.676], [9.338, 10.397, 4.676]]}}, "structure_relaxed_by_dft": {"cubic_cell_side_angstrom": 10.88, "positions_angstrom": {"Al": [[3.325, 6.623, 6.874], [7.538, 3.942, 9.126], [9.939, 10.522, 6.273], [0.005, 1.596, 1.953], [3.708, 5.774, 0.401], [1.616, 9.458, 7.188], [4.97, 4.739, 8.988], [9.204, 7.695, 0.367], [2.481, 4.777, 4.565], [10.51, 3.581, 4.649], [9.442, 2.213, 10.129], [4.292, 9.108, 1.843], [7.144, 3.41, 4.774], [9.731, 6.51, 2.973], [5.793, 0.108, 10.648], [5.917, 8.231, 6.71], [9.472, 2.08, 6.931], [8.829, 1.069, 4.02], [1.89, 6.876, 2.228], [10.034, 5.083, 7.632], [7.33, 6.814, 8.555], [1.293, 0.77, 9.531]], "Ca": [[6.486, 0.749, 7.169], [8.716, 3.986, 1.793], [0.904, 9.618, 1.464], [1.674, 1.059, 4.773], [4.044, 2.0, 9.166], [1.582, 3.757, 0.032], [5.184, 3.358, 1.588], [1.419, 7.008, 9.662], [5.054, 6.221, 3.77], [6.122, 7.321, 0.232], [1.812, 3.823, 7.436], [0.754, 7.576, 5.269], [9.338, 9.748, 9.069], [7.345, 9.191, 3.94], [4.004, 9.102, 9.223], [4.126, 9.833, 4.662]], "Ge": [[8.4, 6.351, 5.608], [3.085, 1.052, 1.502], [8.297, 10.569, 1.409], [4.326, 2.591, 5.517]], "O": [[8.688, 0.332, 7.321], [1.947, 5.832, 0.814], [2.912, 2.787, 1.666], [3.821, 10.653, 2.472], [10.071, 2.216, 3.403], [5.957, 3.282, 8.626], [2.2, 0.249, 0.122], [6.094, 9.745, 5.869], [4.124, 4.136, 4.65], [7.604, 0.421, 2.865], [7.594, 0.206, 10.773], [4.588, 7.398, 5.893], [6.962, 3.443, 3.059], [4.792, 1.348, 0.518], [2.737, 6.081, 3.474], [2.047, 5.792, 5.958], [3.936, 4.26, 10.36], [10.709, 8.394, 10.7], [5.237, 9.42, 0.382], [5.337, 8.424, 3.084], [1.423, 0.79, 2.522], [6.411, 5.598, 9.568], [8.93, 2.766, 8.481], [6.045, 2.496, 5.764], [5.334, 0.133, 8.969], [7.274, 5.078, 5.312], [0.459, 5.18, 8.772], [9.996, 6.32, 6.319], [5.883, 8.001, 8.432], [3.84, 5.297, 7.829], [8.049, 3.251, 10.699], [8.606, 7.29, 4.119], [1.376, 3.438, 4.638], [2.074, 10.497, 8.467], [9.959, 0.15, 1.559], [9.099, 6.254, 1.361], [8.493, 2.29, 5.307], [1.979, 9.643, 5.481], [10.278, 3.715, 6.465], [10.717, 9.2, 7.12], [3.468, 2.434, 7.007], [8.393, 5.314, 8.227], [0.343, 7.44, 2.91], [3.872, 1.189, 4.628], [8.199, 7.735, 9.809], [10.87, 1.15, 6.288], [2.396, 7.924, 7.687], [10.404, 0.754, 9.702], [10.503, 2.735, 0.675], [5.021, 5.722, 1.558], [3.827, 7.139, 10.246], [2.724, 8.321, 1.754], [1.781, 2.398, 9.218], [8.277, 8.812, 1.512], [7.52, 7.396, 6.734], [9.92, 4.921, 3.689], [9.314, 10.384, 4.654]]}}, "run_times": ["melt and quench on the learned potential PET-MAD-S 1.6 (with VASP's single points, to correct its pressure), 6 runs (98 to 101 atoms): 3,943 to 7,319 s each on 4 vCPUs (AMD EPYC, Intel Xeon).", "r²SCAN+rVV10 relaxation in VASP, 6 runs (98 to 101 atoms): 380 to 1,395 s each on 16 vCPUs (AMD EPYC, Intel Xeon).", "r²SCAN response to a field in VASP, 4 runs (99 to 101 atoms): 1,224 to 2,472 s each on 16 vCPUs (AMD EPYC, Intel Xeon).", "r²SCAN+rVV10 force constants in VASP, 4 runs (99 to 101 atoms): 1,321 to 1,486 s each on 16 vCPUs (AMD EPYC).", "r²SCAN+rVV10 elastic constants in VASP, 5 runs (98 to 101 atoms): 1,530 to 2,615 s each on 16 vCPUs (AMD EPYC, Intel Xeon).", "HSE06 levels in VASP, 4 runs (99 to 101 atoms): 141 to 243 s each on 16 vCPUs (AMD EPYC).", "r²SCAN optical spectrum in VASP, 4 runs (99 to 101 atoms): 623 to 701 s each on 16 vCPUs (AMD EPYC, Intel Xeon).", "r²SCAN+rVV10 elastic constants in VASP, with no result: 1,983 s on 16 vCPUs (AMD EPYC)."]}